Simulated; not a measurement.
{"formula": "CoRhTe4", "space_group": "P2/m", "property": "Bader charges", "method": {"name": "r²SCAN+rVV10, with Bader's analysis of the density", "program": "our DFT code", "known_error": "In our tests on over 100 crystals, our DFT code's and VASP's mean charges of an element differed by 0.01 e in the median, and by about 0.3 e at most, in perchlorates, where our DFT code's match a calculation with all the electrons."}, "notes": ["A Bader charge is not an oxidation state: in a salt it's usually smaller, and in an alloy it also counts how the atoms share the space.", "Our own script averages the atoms' charges, and gives any maximum of the density on a bond between two like atoms of a non-metal or metalloid to those atoms.", "Electrons between the atoms, as in an electride, count as an atom's unless the density has a maximum there.", "The values leave out spin–orbit coupling."], "structure": {"cell": {"a": 5.494, "b": 3.819, "c": 6.667, "beta": 90.35}, "sites": [["Co", "1a", 0, 0, 0], ["Rh", "1f", 0, 0.5, 0.5], ["Te", "2m", 0.2507, 0, 0.3227], ["Te", "2n", 0.2399, 0.5, 0.844]], "relaxed_in": "r²SCAN+rVV10", "starting_structure": "a calculated one from the Alexandria database"}, "values": {"mean_charges_e": {"Co": 0.11, "Rh": -0.24, "Te": 0.03}, "mean_basin_volumes_Å3": {"Co": 12.2, "Rh": 17.7, "Te": 27.5}}, "ground_state": {"method": "r²SCAN+rVV10", "program": "our DFT code", "energy_above_hull_meV_per_atom": 34, "magnetic_order": "none"}, "notes_on_the_results": {"notes": ["The remaining notes are on the crystal's structure and ground state.", "Another structure of this formula, one built by analogy with a form of CoRhS₄, in space group P2_1/c, lies 28 meV per atom below the crystal."]}, "run_times": {"this_property": ["Our DFT code, r²SCAN+rVV10 single point with Bader charges (6 atoms, 660 k-points): 12 s on 16 vCPUs (AMD EPYC)."]}}